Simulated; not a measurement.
{"film": "amorphous In–Zn oxide (In:Zn = 1:2)", "defect": "an oxygen vacancy", "method": "Plane-wave PAW DFT in VASP 6.6.1, with the potentials In_d, Ga_d_GW, Zn, O and H, at 450 eV, in a periodic amorphous cell of about 72 metal atoms, made self-consistent at the one k-point (¼, ¼, ¼). Each run begins with a rough one in PBEsol, which in a charged cell gives a BRMIX warning, as it starts from neutral atoms. Every run is a single point at a structure that r²SCAN relaxed in our DFT code, in a cell that a learned potential had quenched. A defect's structure is a minimum from a search about one site. It needn't be the lowest there, nor its charge the stable one. The cell has one defect for about 100 O, and a uniform background cancels any charge. Its O are matched to the perfect film's by the least movement, which also names any vacant site, and a distance from the defect is from the nearest of that site and its H. The O K edge is the absorption of X-rays by one O's 1s electron, in the dipole approximation, as the mean of three polarisations. The cell is made self-consistent, without spin, with a whole 1s electron or half of one taken from that O and from the cell, in the meta-GGA r²SCAN or LAK. With that density held, the empty levels are found at four special k-points. A line's energy is its level, plus the cost in total energy of the whole hole in the same functional, plus one constant for each method, which puts crystalline ZnO's highest peak at 537.6 eV, the median of seven published spectra, which span 1.1 eV. Lines are Gaussians, 1 eV wide at half height, and there are no vibrations or excitations of a second electron. Everything is for 528 to 548 eV. The edge is where the cross-section first reaches 0.25 Mb, the mean energy is weighted by it, and a peak is a maximum that stands out by 3% of the highest. An initial-state shift is the depth of r²SCAN's 1s level with no hole, less the mean in the perfect cell. For that, the levels of the half of the atoms that lie furthest from the defect are aligned with the perfect cell's. The O is the hydroxyl's, or at a vacancy the one within 4 Å whose level the vacancy changes most, up or down. It's compared with the O at the same site of the perfect film. A film's spectrum would be the mean over all its O. The initial-state shifts aren't corrected for the charged defect's periodic images or background. In, Ga and Zn count as bonded to O within 2.65, 2.35 and 2.5 Å, and to H within 2.45, 2.2 and 2.25, and H to O within 1.3.", "film's_making": "The film is modelled by 7 cubic, periodic and stoichiometric cells of 156 atoms, with no surface and no hydrogen of their own. A learned potential cooled each from a melt, at 10 K/ps from 1,900 to 700 K, at no pressure. 1 more of this film's cells was dropped for beginning to crystallise. r²SCAN relaxed the cells to zero pressure, though a cube keeps a shear stress of about 1 GPa, and aged them: it put a vacancy (neutral, and +2) or a proton at each O, or a hydride beside each metal atom, relaxed, undid that and relaxed again, and kept any form that was over 0.04 eV lower with no O–O or metal–metal bond. A wider search can still find lower ones. A sputtered or ALD film isn't made so, and its structure may differ.", "known_errors": "At three sites in r²SCAN with a whole hole, a 3×3×3 mesh in place of the four k-points changed the cross-section by 1% on average, and moved the edge and peaks by at most 0.1 eV, though a faint peak can come or go. No larger cell was tried, and no second code has repeated a spectrum.", "lab_check": "Six measured peaks of crystalline β-Ga₂O₃, In₂O₃ and Mg(OH)₂ were compared with our nearest ones. On the scale that we had fixed beforehand, from the highest peaks of ZnO and MgO, r²SCAN's with a whole hole were 1.0 eV off on average, or 30% of the peaks' spacing, which misses our bar of 15%. That matched different peaks of MgO, so after seeing the spectra we set the scale here on ZnO alone. On it the miss is 0.5 eV (15%) with a whole hole in either functional, which is no fresh test. Half a hole does as well on the oxides, but gives no separate first peak in the hydroxide. The heights weren't checked, and we found no measured spectrum of a film like these or of a defect.", "series": "O K edges: oxygen vacancies in amorphous In–Zn oxide (In:Zn = 1:2)", "cell": {"name": "cell 7, site 108", "atoms_with_no_defect": "In24 Zn48 O84", "side_Å": 12.44, "film's_density_g/cm³": 6.17}, "charge": "+2", "metals_about_the_vacant_site_in_the_perfect_film": "InZn3", "atoms_within_4_Å_of_the_defect_or_described_below,_by_their_numbers_in_this_cell,_xyz_in_Å": "the vacant site: 0.00 0.00 0.00; Zn 30: 1.69 -0.22 1.28; Zn 31: -1.60 0.22 1.69; O 140: 0.38 0.57 2.28; In 4: 1.13 1.80 -1.46; O 88: 2.49 0.64 -0.34; O 105: -2.64 1.12 0.32; Zn 68: -0.40 -1.70 -2.33; Zn 35: -2.36 0.69 -1.57; O 146: -0.83 1.75 -2.20; O 141: 0.77 -0.30 -2.89; O 98: -2.22 -1.13 -2.09; O 149: -2.15 -1.64 2.12; O 82: 2.98 -1.51 1.15; O 127: 0.33 -3.34 -1.60", "about_this_form": ["The perfect film here is a lower form of the cell, to which the search for this defect led."], "O": "atom 140", "is": "the most changed O within 4 Å", "neighbours_(and_how_many_O_each_metal_has)": "Zn at 1.83 Å (3 O), Zn at 2.07 Å (4 O), Zn at 2.08 Å (4 O), Zn at 2.09 Å (4 O)", "from_the_defect_Å": 2.38, "in_the_perfect_film": "Zn at 1.92 Å (4 O), Zn at 1.98 Å (4 O), Zn at 1.98 Å (4 O), Zn at 1.99 Å (4 O)", "moved_from_there_Å": 1.23, "initial-state_shift_in_r²SCAN_eV": 0.59, "of_which_the_change_from_the_perfect_film_eV": 0.38, "absorption_in_the_perfect_film": {"cross-section_in_Mb_at_every_0.5_eV_from_528_eV": {"r²SCAN, whole hole": "0.00 0.00 0.00 0.00 0.00 0.01 0.04 0.10 0.22 0.40 0.60 0.83 1.20 1.33 0.95 0.69 0.65 0.67 0.63 0.62 0.65 0.61 0.59 0.54 0.47 0.48 0.53 0.56 0.55 0.53 0.52 0.49 0.43 0.41 0.42 0.42 0.43 0.45 0.47 0.45 0.41", "r²SCAN, half a hole": "0.00 0.00 0.00 0.00 0.01 0.04 0.08 0.16 0.26 0.37 0.49 0.76 1.19 1.27 1.05 0.90 0.84 0.79 0.76 0.82 0.82 0.76 0.69 0.60 0.57 0.59 0.61 0.62 0.63 0.68 0.66 0.57 0.51 0.51 0.50 0.50 0.53 0.55 0.53 0.49 0.48", "LAK, whole hole": "0.00 0.00 0.00 0.00 0.00 0.01 0.05 0.12 0.26 0.46 0.66 0.90 1.24 1.23 0.83 0.63 0.62 0.63 0.59 0.60 0.62 0.58 0.57 0.52 0.44 0.46 0.51 0.54 0.52 0.49 0.49 0.46 0.41 0.39 0.41 0.41 0.42 0.44 0.46 0.43 0.40"}, "peaks_in_eV_(and_Mb)": {"r²SCAN, whole hole": "534.3 (1.36), 541.6 (0.57), 547.1 (0.47)", "r²SCAN, half a hole": "534.3 (1.30), 537.7 (0.83), 542.6 (0.68), 546.5 (0.55)", "LAK, whole hole": "534.2 (1.31), 537.8 (0.62), 541.5 (0.54), 547.0 (0.46)"}, "edge_eV": {"r²SCAN, whole hole": 532.11, "r²SCAN, half a hole": 531.95, "LAK, whole hole": 531.97}, "mean_energy_eV": {"r²SCAN, whole hole": 538.95, "r²SCAN, half a hole": 539.14, "LAK, whole hole": 538.86}}, "absorption_with_the_defect": {"cross-section_in_Mb_at_every_0.5_eV_from_528_eV": {"r²SCAN, whole hole": "0.00 0.00 0.00 0.00 0.01 0.04 0.12 0.25 0.50 0.78 0.92 0.94 0.88 0.87 0.85 0.73 0.65 0.64 0.65 0.69 0.72 0.65 0.51 0.42 0.38 0.37 0.38 0.38 0.39 0.41 0.47 0.53 0.52 0.43 0.41 0.43 0.41 0.35 0.32 0.35 0.40", "r²SCAN, half a hole": "0.00 0.00 0.00 0.00 0.02 0.08 0.16 0.31 0.52 0.73 0.87 0.91 0.97 1.04 0.99 0.89 0.79 0.75 0.83 0.94 0.92 0.76 0.63 0.54 0.49 0.48 0.46 0.44 0.45 0.51 0.60 0.63 0.53 0.48 0.50 0.49 0.43 0.38 0.38 0.41 0.48", "LAK, whole hole": "0.00 0.00 0.00 0.00 0.02 0.08 0.17 0.33 0.61 0.79 0.84 0.84 0.82 0.84 0.82 0.70 0.62 0.61 0.63 0.68 0.70 0.62 0.48 0.40 0.36 0.35 0.36 0.37 0.38 0.41 0.47 0.51 0.50 0.43 0.41 0.42 0.38 0.33 0.31 0.34 0.40"}, "peaks_in_eV_(and_Mb)": {"r²SCAN, whole hole": "533.3 (0.95), 537.9 (0.72), 543.7 (0.54)", "r²SCAN, half a hole": "534.5 (1.04), 537.6 (0.95), 543.3 (0.63)", "LAK, whole hole": "533.2 (0.84), 534.7 (0.85), 537.9 (0.71), 543.7 (0.52)"}, "edge_eV": {"r²SCAN, whole hole": 531.51, "r²SCAN, half a hole": 531.32, "LAK, whole hole": 531.31}, "mean_energy_eV": {"r²SCAN, whole hole": 538.43, "r²SCAN, half a hole": 538.52, "LAK, whole hole": 538.34}}, "change_from_the_perfect_film_eV": {"edge": {"r²SCAN, whole hole": -0.6, "r²SCAN, half a hole": -0.63, "LAK, whole hole": -0.66}, "mean energy": {"r²SCAN, whole hole": -0.52, "r²SCAN, half a hole": -0.62, "LAK, whole hole": -0.52}}, "run_times": ["r²SCAN ground state, with core levels and field gradients, in VASP, 2 runs (155 to 156 atoms): 452 to 521 s each on 16 vCPUs (Intel Xeon).", "r²SCAN single point with a core hole, and its absorption at that density, in VASP, 2 runs (155 to 156 atoms): 1,244 to 1,287 s each on 16 vCPUs (AMD EPYC).", "r²SCAN single point with half a core hole, and its absorption at that density, in VASP, 2 runs (155 to 156 atoms): 1,320 to 1,815 s each on 16 vCPUs (AMD EPYC).", "LAK single point with a core hole, and its absorption at that density, in VASP, 2 runs (155 to 156 atoms): 1,228 to 2,904 s each on 16 vCPUs (AMD EPYC).", "LAK ground state, with core levels and field gradients, in VASP, 2 runs (155 to 156 atoms): 580 to 661 s each on 16 vCPUs (AMD EPYC, Intel Xeon)."]}